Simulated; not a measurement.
{"formula": "Rb2PuCl6", "space_group": "Cmc2_1", "property": "Bader charges", "method": {"name": "r²SCAN+U (U = 1 eV on Pu), with Bader's analysis of the density", "program": "our DFT code", "known_error": "In our tests on over 100 crystals, our DFT code's and VASP's mean charges of an element differed by 0.01 e in the median, and by about 0.3 e at most, in perchlorates, where our DFT code's match a calculation with all the electrons."}, "notes": ["A Bader charge is not an oxidation state: in a salt it's usually smaller, and in an alloy it also counts how the atoms share the space.", "Our own script averages the atoms' charges, and gives any maximum of the density on a bond between two like atoms of a non-metal or metalloid to those atoms.", "The values leave out spin–orbit coupling.", "The remaining notes are on the crystal's structure and ground state.", "An order of f orbitals can distort a crystal far more here than it really does.", "r²SCAN+U can choose the wrong magnetic order, or give one to a crystal that really has none."], "caution": "The crystal's structure or ground state is in some doubt; see the notes after the results.", "values": {"mean_charges_e": {"Rb": 0.9, "Pu": 2.27, "Cl": -0.68}, "mean_basin_volumes_Å3": {"Rb": 29.9, "Pu": 17.8, "Cl": 33.8}}, "structure": {"cell": {"a": 7.336, "b": 12.961, "c": 11.817}, "sites": [["Rb", "4a", 0, 0.0021, 0], ["Rb", "4a", 0, 0.3382, 0.2476], ["Pu", "4a", 0, 0.3297, 0.8634], ["Cl", "4a", 0, 0.1642, 0.7389], ["Cl", "4a", 0, 0.488, 0.9986], ["Cl", "8b", 0.2442, 0.076, 0.2516], ["Cl", "8b", 0.244, 0.2387, 0.9877]], "relaxed_in": "r²SCAN+U (U = 1 eV on Pu)", "starting_structure": "a calculated one from the Materials Project"}, "ground_state": {"method": "r²SCAN+U", "program": "our DFT code", "energy_above_hull_meV_per_atom": 0, "magnetic_order": "ferromagnetic", "kind_of_order_is_decided_in_this_method": false}, "notes_on_the_results": {"notes": ["The remaining notes are on the crystal's structure and ground state.", "The crystal's relaxation began in space group P6_3mc with 18 atoms in the primitive cell, and didn't keep that symmetry.", "The ground state's moments on plutonium are the spins alone, without the orbital moments that spin–orbit coupling brings. The real moments on plutonium, and their order, may be quite different, or they may vanish.", "The magnetic order is undecided, since the lowest states are too close to rank with confidence. The spins lie 7.3 Å or more apart and hardly couple, so they would be paramagnetic at all but the lowest temperatures.", "The gap depends on the order: in r²SCAN+U and on the same k-points, another state, with opposed spins and no net moment, has a gap that is 0.07 eV wider."]}, "run_times": {"this_property": ["Our DFT code, r²SCAN+U single point with Bader charges (18 atoms, 128 k-points, spin-polarised): 74 s on 16 vCPUs (AMD EPYC)."]}}